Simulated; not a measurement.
{"material": "amorphous Ca₀.₅Sn₀.₅O₁.₀₉N₀.₂₇ on GaN", "family": "amorphous insulators on GaN and silicon carbide", "design": {"channel": "GaN", "host": "Ca", "guest": "Sn", "share": 0.5, "nitrogen": 0.2}, "what": "one periodic stack of amorphous Ca₀.₅Sn₀.₅O₁.₀₉N₀.₂₇ and GaN(0001), with two interfaces", "formula": "Ca26Ga120Sn26H18N136O63", "method": "Quenched from the melt with the learned potential PET-MAD, and partly relaxed in r²SCAN with the channel's inner planes held. The barriers use this stack's line-up, HSE06 edges for the channel, and dielectric-dependent PBE0 edges for the vibrating glass. The channel is two mirrored halves, whose backs are capped with hydrogen and face each other across a gap.", "check_against_measurements": {"summary": "Barriers for holes were compared with 18 photoemission values from three groups, mostly of simple oxides on GaN. A change of insulator within one group's values was 0.63 eV off, against 1.03 eV for predicting no change, but among the metal oxides alone it was hardly better than predicting no change. Barriers for electrons failed the same check (1.6 eV off, no better than no change), and oxynitrides, the interface's own dipole and the other properties are unchecked.", "properties": {"barrier for holes": {"bar": "missed, with an error in a change of 0.63 eV, where 0.5 was allowed and predicting no change gives 1.03", "least_change_taken_as_resolved": "0.65 eV"}}, "failed": {"barrier for electrons": "an error in a change of 1.63 eV, against a bar of 0.50 and 1.60 for predicting no change"}}, "caveats": ["By our own rule, a cell is partly crystallised if its cations' strongest Bragg peak is over half a perfect crystal's. Glassy ones have 0.15 to 0.4 of it, and some lie between.", "The hybrid's gaps of these glasses can miss those of real films by about 2 eV either way. Silica's is 9.9 eV against a measured 8.9 (Afanas'ev and Stesmans, 2000), and MgO's barriers on GaN are 2.3 eV for holes and 0.1 for electrons, against a measured 1.2 and 2.8 (Supardan and colleagues, 2019)."], "caution": "Some of these results are doubtful; see the notes after them.", "quench_ps": 13.8, "partly_crystallised": false, "strongest_bragg_peak_of_the_cations": 0.177, "barriers_ev": {"electrons": -0.199, "holes": -0.52}, "r2scan_gap_at_one_k_point_ev": 1.181, "largest_force_left_ev_angstrom": 1.514, "structure_from_learned_potential": {"lattice_angstrom": [[9.567, 5.524, 0.0], [-9.567, 5.524, 0.0], [0.0, 0.0, 51.069]], "sites_fractional": [["Ga", 0.0037, 0.5013, 0.5488], ["Ga", 0.1682, 0.8362, 0.5523], ["Ga", 0.0002, 0.0003, 0.5505], ["Ga", 0.1684, 0.3348, 0.5481], ["Ga", 0.3381, 0.6704, 0.5521], ["Ga", 0.3341, 0.167, 0.5511], ["Ga", 0.5048, 0.5024, 0.5417], ["Ga", 0.6703, 0.8346, 0.5512], ["Ga", 0.5023, 0.0025, 0.5508], ["Ga", 0.6725, 0.3317, 0.5451], ["Ga", 0.8357, 0.6637, 0.551], ["Ga", 0.8333, 0.1672, 0.5493], ["N", 0.1722, 0.6706, 0.5378], ["N", 0.3348, 0.0021, 0.5377], ["N", 0.17, 0.1671, 0.5371], ["N", 0.337, 0.5033, 0.5367], ["N", 0.5025, 0.8351, 0.538], ["N", 0.5014, 0.3325, 0.5365], ["N", 0.6724, 0.6682, 0.5364], ["N", 0.8349, 1.0, 0.537], ["N", 0.6671, 0.1619, 0.5352], ["N", 0.8373, 0.5021, 0.5357], ["N", 0.9993, 0.8325, 0.5381], ["N", 0.0018, 0.3343, 0.5361], ["Ga", 0.168, 0.6682, 0.4995], ["Ga", 0.3334, 0.9996, 0.4995], ["Ga", 0.1669, 0.1659, 0.499], ["Ga", 0.3317, 0.5011, 0.4979], ["Ga", 0.5003, 0.8337, 0.4997], ["Ga", 0.4991, 0.3308, 0.4976], ["Ga", 0.6702, 0.6698, 0.498], ["Ga", 0.8338, 1.0, 0.4991], ["Ga", 0.6665, 0.164, 0.4979], ["Ga", 0.835, 0.5017, 0.4981], ["Ga", 0.0006, 0.8335, 0.4996], ["Ga", 0.9993, 0.3332, 0.4984], ["N", 0.0, 0.5, 0.486], ["N", 0.1667, 0.8333, 0.486], ["N", 0.0, 0.0, 0.486], ["N", 0.1667, 0.3333, 0.486], ["N", 0.3333, 0.6667, 0.486], ["N", 0.3333, 0.1667, 0.486], ["N", 0.5, 0.5, 0.486], ["N", 0.6667, 0.8333, 0.486], ["N", 0.5, 0.0, 0.486], ["N", 0.6667, 0.3333, 0.486], ["N", 0.8333, 0.6667, 0.486], ["N", 0.8333, 0.1667, 0.486], ["Ga", 0.0, 0.5, 0.4477], ["Ga", 0.1667, 0.8333, 0.4477], ["Ga", 0.0, 0.0, 0.4477], ["Ga", 0.1667, 0.3333, 0.4477], ["Ga", 0.3333, 0.6667, 0.4477], ["Ga", 0.3333, 0.1667, 0.4477], ["Ga", 0.5, 0.5, 0.4477], ["Ga", 0.6667, 0.8333, 0.4477], ["Ga", 0.5, 0.0, 0.4477], ["Ga", 0.6667, 0.3333, 0.4477], ["Ga", 0.8333, 0.6667, 0.4477], ["Ga", 0.8333, 0.1667, 0.4477], ["N", 0.1667, 0.6667, 0.4352], ["N", 0.3333, 1.0, 0.4352], ["N", 0.1667, 0.1667, 0.4352], ["N", 0.3333, 0.5, 0.4352], ["N", 0.5, 0.8333, 0.4352], ["N", 0.5, 0.3333, 0.4352], ["N", 0.6667, 0.6667, 0.4352], ["N", 0.8333, 1.0, 0.4352], ["N", 0.6667, 0.1667, 0.4352], ["N", 0.8333, 0.5, 0.4352], ["N", 0.0, 0.8333, 0.4352], ["N", 1.0, 0.3333, 0.4352], ["Ga", 0.1667, 0.6667, 0.3968], ["Ga", 0.3333, 1.0, 0.3968], ["Ga", 0.1667, 0.1667, 0.3968], ["Ga", 0.3333, 0.5, 0.3968], ["Ga", 0.5, 0.8333, 0.3968], ["Ga", 0.5, 0.3333, 0.3968], ["Ga", 0.6667, 0.6667, 0.3968], ["Ga", 0.8333, 1.0, 0.3968], ["Ga", 0.6667, 0.1667, 0.3968], ["Ga", 0.8333, 0.5, 0.3968], ["Ga", 0.0, 0.8333, 0.3968], ["Ga", 1.0, 0.3333, 0.3968], ["N", 0.0, 0.5, 0.3843], ["N", 0.1667, 0.8333, 0.3843], ["N", 0.0, 0.0, 0.3843], ["N", 0.1667, 0.3333, 0.3843], ["N", 0.3333, 0.6667, 0.3843], ["N", 0.3333, 0.1667, 0.3843], ["N", 0.5, 0.5, 0.3843], ["N", 0.6667, 0.8333, 0.3843], ["N", 0.5, 0.0, 0.3843], ["N", 0.6667, 0.3333, 0.3843], ["N", 0.8333, 0.6667, 0.3843], ["N", 0.8333, 0.1667, 0.3843], ["Ga", 0.0, 0.5, 0.346], ["Ga", 0.1667, 0.8333, 0.346], ["Ga", 0.0, 0.0, 0.346], ["Ga", 0.1667, 0.3333, 0.346], ["Ga", 0.3333, 0.6667, 0.346], ["Ga", 0.3333, 0.1667, 0.346], ["Ga", 0.5, 0.5, 0.346], ["Ga", 0.6667, 0.8333, 0.346], ["Ga", 0.5, 0.0, 0.346], ["Ga", 0.6667, 0.3333, 0.346], ["Ga", 0.8333, 0.6667, 0.346], ["Ga", 0.8333, 0.1667, 0.346], ["N", 0.1667, 0.6667, 0.3334], ["N", 0.3333, 1.0, 0.3334], ["N", 0.1667, 0.1667, 0.3334], ["N", 0.3333, 0.5, 0.3334], ["N", 0.5, 0.8333, 0.3334], ["N", 0.5, 0.3333, 0.3334], ["N", 0.6667, 0.6667, 0.3334], ["N", 0.8333, 1.0, 0.3334], ["N", 0.6667, 0.1667, 0.3334], ["N", 0.8333, 0.5, 0.3334], ["N", 0.0, 0.8333, 0.3334], ["N", 1.0, 0.3333, 0.3334], ["H", 0.3333, 1.0, 0.3135], ["H", 0.1667, 0.1667, 0.3135], ["H", 0.3333, 0.5, 0.3135], ["H", 0.5, 0.8333, 0.3135], ["H", 0.6667, 0.6667, 0.3135], ["H", 0.6667, 0.1667, 0.3135], ["H", 0.8333, 0.5, 0.3135], ["H", 0.0, 0.8333, 0.3135], ["H", 1.0, 0.3333, 0.3135], ["Ga", 0.9965, 0.496, 0.9974], ["Ga", 0.1818, 0.8344, 0.9996], ["Ga", 0.0037, 0.999, 0.0005], ["Ga", 0.1602, 0.3303, 0.9989], ["Ga", 0.3287, 0.6594, 0.9986], ["Ga", 0.3287, 0.1665, 0.9982], ["Ga", 0.5025, 0.4973, 0.9988], ["Ga", 0.6657, 0.8257, 0.0003], ["Ga", 0.5031, 0.0045, 0.0074], ["Ga", 0.666, 0.3346, 0.9987], ["Ga", 0.8467, 0.675, 0.999], ["Ga", 0.8241, 0.1584, 0.9988], ["N", 0.1654, 0.6597, 0.0123], ["N", 0.3371, 0.0065, 0.014], ["N", 0.165, 0.1681, 0.0127], ["N", 0.3339, 0.4967, 0.0117], ["N", 0.4979, 0.8305, 0.0114], ["N", 0.4978, 0.3306, 0.0119], ["N", 0.6705, 0.6635, 0.0124], ["N", 0.8321, 0.9935, 0.0126], ["N", 0.6677, 0.1719, 0.0141], ["N", 0.8341, 0.5008, 0.0116], ["N", 0.0139, 0.8384, 0.0128], ["N", 0.9911, 0.3272, 0.0119], ["Ga", 0.1658, 0.665, 0.0502], ["Ga", 0.3315, 0.0012, 0.0517], ["Ga", 0.1666, 0.1673, 0.0505], ["Ga", 0.3334, 0.4988, 0.05], ["Ga", 0.4995, 0.8307, 0.0511], ["Ga", 0.4997, 0.3327, 0.05], ["Ga", 0.6675, 0.6653, 0.0504], ["Ga", 0.8337, 0.9996, 0.0505], ["Ga", 0.6693, 0.1699, 0.0518], ["Ga", 0.8341, 0.5003, 0.0498], ["Ga", 0.0016, 0.834, 0.0506], ["Ga", 0.999, 0.333, 0.0499], ["N", 0.0, 0.5, 0.0634], ["N", 0.1667, 0.8333, 0.0634], ["N", 0.0, 0.0, 0.0634], ["N", 0.1667, 0.3333, 0.0634], ["N", 0.3333, 0.6667, 0.0634], ["N", 0.3333, 0.1667, 0.0634], ["N", 0.5, 0.5, 0.0634], ["N", 0.6667, 0.8333, 0.0634], ["N", 0.5, 0.0, 0.0634], ["N", 0.6667, 0.3333, 0.0634], ["N", 0.8333, 0.6667, 0.0634], ["N", 0.8333, 0.1667, 0.0634], ["Ga", 0.0, 0.5, 0.1017], ["Ga", 0.1667, 0.8333, 0.1017], ["Ga", 0.0, 0.0, 0.1017], ["Ga", 0.1667, 0.3333, 0.1017], ["Ga", 0.3333, 0.6667, 0.1017], ["Ga", 0.3333, 0.1667, 0.1017], ["Ga", 0.5, 0.5, 0.1017], ["Ga", 0.6667, 0.8333, 0.1017], ["Ga", 0.5, 0.0, 0.1017], ["Ga", 0.6667, 0.3333, 0.1017], ["Ga", 0.8333, 0.6667, 0.1017], ["Ga", 0.8333, 0.1667, 0.1017], ["N", 0.1667, 0.6667, 0.1142], ["N", 0.3333, 1.0, 0.1142], ["N", 0.1667, 0.1667, 0.1142], ["N", 0.3333, 0.5, 0.1142], ["N", 0.5, 0.8333, 0.1142], ["N", 0.5, 0.3333, 0.1142], ["N", 0.6667, 0.6667, 0.1142], ["N", 0.8333, 1.0, 0.1142], ["N", 0.6667, 0.1667, 0.1142], ["N", 0.8333, 0.5, 0.1142], ["N", 0.0, 0.8333, 0.1142], ["N", 1.0, 0.3333, 0.1142], ["Ga", 0.1667, 0.6667, 0.1526], ["Ga", 0.3333, 1.0, 0.1526], ["Ga", 0.1667, 0.1667, 0.1526], ["Ga", 0.3333, 0.5, 0.1526], ["Ga", 0.5, 0.8333, 0.1526], ["Ga", 0.5, 0.3333, 0.1526], ["Ga", 0.6667, 0.6667, 0.1526], ["Ga", 0.8333, 1.0, 0.1526], ["Ga", 0.6667, 0.1667, 0.1526], ["Ga", 0.8333, 0.5, 0.1526], ["Ga", 0.0, 0.8333, 0.1526], ["Ga", 1.0, 0.3333, 0.1526], ["N", 0.0, 0.5, 0.1651], ["N", 0.1667, 0.8333, 0.1651], ["N", 0.0, 0.0, 0.1651], ["N", 0.1667, 0.3333, 0.1651], ["N", 0.3333, 0.6667, 0.1651], ["N", 0.3333, 0.1667, 0.1651], ["N", 0.5, 0.5, 0.1651], ["N", 0.6667, 0.8333, 0.1651], ["N", 0.5, 0.0, 0.1651], ["N", 0.6667, 0.3333, 0.1651], ["N", 0.8333, 0.6667, 0.1651], ["N", 0.8333, 0.1667, 0.1651], ["Ga", 0.0, 0.5, 0.2034], ["Ga", 0.1667, 0.8333, 0.2034], ["Ga", 0.0, 0.0, 0.2034], ["Ga", 0.1667, 0.3333, 0.2034], ["Ga", 0.3333, 0.6667, 0.2034], ["Ga", 0.3333, 0.1667, 0.2034], ["Ga", 0.5, 0.5, 0.2034], ["Ga", 0.6667, 0.8333, 0.2034], ["Ga", 0.5, 0.0, 0.2034], ["Ga", 0.6667, 0.3333, 0.2034], ["Ga", 0.8333, 0.6667, 0.2034], ["Ga", 0.8333, 0.1667, 0.2034], ["N", 0.1667, 0.6667, 0.216], ["N", 0.3333, 1.0, 0.216], ["N", 0.1667, 0.1667, 0.216], ["N", 0.3333, 0.5, 0.216], ["N", 0.5, 0.8333, 0.216], ["N", 0.5, 0.3333, 0.216], ["N", 0.6667, 0.6667, 0.216], ["N", 0.8333, 1.0, 0.216], ["N", 0.6667, 0.1667, 0.216], ["N", 0.8333, 0.5, 0.216], ["N", 0.0, 0.8333, 0.216], ["N", 1.0, 0.3333, 0.216], ["H", 0.3333, 1.0, 0.2359], ["H", 0.1667, 0.1667, 0.2359], ["H", 0.3333, 0.5, 0.2359], ["H", 0.5, 0.8333, 0.2359], ["H", 0.6667, 0.6667, 0.2359], ["H", 0.6667, 0.1667, 0.2359], ["H", 0.8333, 0.5, 0.2359], ["H", 0.0, 0.8333, 0.2359], ["H", 1.0, 0.3333, 0.2359], ["O", 0.2947, 0.7542, 0.8174], ["Sn", 0.006, 0.1914, 0.6017], ["Ca", 0.1745, 0.6816, 0.609], ["O", 0.3426, 0.6605, 0.5878], ["Ca", 0.1658, 0.0059, 0.6141], ["Ca", 0.1479, 0.1774, 0.9363], ["O", 0.8409, 0.1745, 0.585], ["N", 0.9538, 0.866, 0.6451], ["O", 0.6636, 0.0261, 0.7086], ["Ca", 0.0225, 0.6428, 0.8212], ["Sn", 0.5421, 0.1056, 0.8846], ["O", 0.0968, 0.7814, 0.7661], ["O", 0.5257, 0.4979, 0.9626], ["O", 0.6379, 0.3885, 0.6227], ["O", 0.7954, 0.4602, 0.9045], ["O", 0.6422, 0.2175, 0.7536], ["O", 0.9153, 0.5905, 0.8614], ["Sn", 0.8228, 0.4681, 0.6035], ["O", 0.3404, 0.645, 0.9622], ["Ca", 0.5797, 0.6747, 0.7702], ["Ca", 0.4732, 0.2514, 0.9374], ["O", 0.5333, 0.2978, 0.7944], ["Sn", 0.4692, 0.2611, 0.8327], ["Ca", 0.5826, 0.0392, 0.6661], ["O", 0.6641, 0.3308, 0.963], ["O", 0.8119, 0.6275, 0.5867], ["N", 0.0526, 0.6539, 0.6837], ["Sn", 0.1552, 0.4931, 0.9409], ["Sn", 0.3516, 0.7188, 0.8896], ["O", 0.6949, 0.2744, 0.6846], ["Sn", 0.4778, 0.5981, 0.676], ["O", 0.8482, 0.4466, 0.7312], ["O", 0.9921, 0.364, 0.8624], ["N", 0.4369, 0.9015, 0.8694], ["Ca", 0.709, 0.5679, 0.7184], ["N", 0.8889, 0.4221, 0.7994], ["Sn", 0.4287, 0.1414, 0.7659], ["O", 0.8911, 0.0285, 0.9139], ["O", 0.6556, 0.7949, 0.963], ["O", 0.258, 0.8555, 0.967], ["Ca", 0.7485, 0.7344, 0.6174], ["O", 0.014, 0.0252, 0.5863], ["Sn", 0.4679, 0.9477, 0.8293], ["Sn", 0.7477, 0.4107, 0.7741], ["Ca", 0.091, 0.8449, 0.9427], ["O", 0.9058, 0.0694, 0.8565], ["O", 0.594, 0.7085, 0.8119], ["Ca", 0.8081, 0.8758, 0.828], ["O", 0.1576, 0.2289, 0.8872], ["O", 0.6861, 0.3101, 0.5801], ["N", 0.526, 0.6387, 0.6378], ["O", 0.813, 0.8762, 0.7657], ["O", 0.3087, 0.4624, 0.9236], ["O", 0.1922, 0.5935, 0.7621], ["O", 0.993, 0.9998, 0.9638], ["Sn", 0.8891, 0.4506, 0.6735], ["Sn", 0.5218, 0.1887, 0.6046], ["O", 0.8926, 0.7086, 0.9645], ["Ca", 0.8129, 0.2218, 0.8316], ["O", 0.9961, 0.0829, 0.6911], ["O", 0.5102, 0.0187, 0.5869], ["O", 0.5987, 0.5429, 0.9104], ["O", 0.4096, 0.3957, 0.6833], ["Ca", 0.1138, 0.2265, 0.8305], ["Ca", 0.3866, 0.4122, 0.8877], ["O", 0.7342, 0.992, 0.6438], ["N", 0.5141, 0.7824, 0.9155], ["O", 0.1656, 0.8472, 0.5876], ["Ca", 0.8565, 0.9664, 0.7233], ["Sn", 0.4599, 0.5585, 0.833], ["N", 0.2576, 0.1263, 0.8387], ["Sn", 0.9809, 0.4975, 0.8881], ["O", 0.749, 0.7493, 0.8668], ["Ca", 0.0709, 0.6413, 0.732], ["O", 0.9971, 0.5086, 0.5843], ["Ca", 0.5397, 0.8552, 0.6122], ["N", 0.7313, 0.5808, 0.7635], ["Ca", 0.0364, 0.3625, 0.7755], ["Ca", 0.1527, 0.313, 0.6823], ["O", 0.904, 0.7806, 0.7142], ["Ca", 0.4643, 0.9035, 0.9484], ["Sn", 0.9427, 0.7572, 0.6775], ["O", 0.9466, 0.1795, 0.8022], ["O", 0.7712, 0.5528, 0.6749], ["Sn", 0.7261, 0.5666, 0.8759], ["N", 0.7396, 0.0914, 0.9657], ["O", 0.6692, 0.8081, 0.5856], ["O", 0.6569, 0.9843, 0.8198], ["O", 0.3032, 0.4139, 0.8135], ["N", 0.0846, 0.2019, 0.6372], ["O", 0.9391, 0.4856, 0.6351], ["N", 0.581, 0.7065, 0.7097], ["Ca", 0.7421, 0.5363, 0.9429], ["O", 0.8888, 0.1855, 0.7442], ["O", 0.4588, 0.1233, 0.6405], ["Sn", 0.3087, 0.7809, 0.7781], ["O", 0.3568, 0.1876, 0.5874], ["Sn", 0.5098, 0.8356, 0.7227], ["O", 0.2985, 0.1554, 0.9632], ["O", 0.9335, 0.7814, 0.8119], ["O", 0.9919, 0.3438, 0.9155], ["O", 0.7438, 0.1442, 0.8896], ["Sn", 0.8151, 0.9785, 0.9498], ["Sn", 0.9094, 0.765, 0.774], ["N", 0.5029, 0.8392, 0.7617], ["O", 0.3733, 0.5852, 0.8655], ["Sn", 0.2543, 0.7211, 0.6738], ["O", 0.9993, 0.4964, 0.9612], ["N", 0.5703, 0.1607, 0.8447], ["O", 0.1312, 0.3287, 0.9637], ["N", 0.5508, 0.4523, 0.8512], ["O", 0.1738, 0.3448, 0.5838], ["O", 0.5334, 0.0952, 0.9236], ["O", 0.336, 0.8218, 0.7077], ["O", 0.4228, 0.2131, 0.8913], ["Sn", 0.7842, 0.243, 0.7204], ["Ca", 0.3512, 0.4893, 0.6102], ["Sn", 0.9217, 0.0309, 0.6556], ["Sn", 0.222, 0.0864, 0.8772], ["Ca", 0.5505, 0.3383, 0.6631], ["Ca", 0.6997, 0.903, 0.8843], ["O", 0.272, 0.5513, 0.6782], ["O", 0.1532, 0.9864, 0.9093], ["Sn", 0.9548, 0.1966, 0.8869], ["Sn", 0.4945, 0.6208, 0.9381], ["Ca", 0.7454, 0.0415, 0.7781], ["O", 0.9564, 0.3369, 0.6922], ["Ca", 0.7727, 0.2562, 0.9348], ["N", 0.3639, 0.8186, 0.6424], ["N", 0.1611, 0.6331, 0.909], ["O", 0.4058, 0.9903, 0.7927]]}, "structure_after_r2scan": {"lattice_angstrom": [[9.567, 5.524, 0.0], [-9.567, 5.524, 0.0], [0.0, 0.0, 51.069]], "sites_fractional": [["Ga", 1.0, 0.5001, 0.549], ["Ga", 0.1667, 0.8353, 0.5525], ["Ga", 0.9982, 0.001, 0.5503], ["Ga", 0.1669, 0.3354, 0.5479], ["Ga", 0.3357, 0.6713, 0.5503], ["Ga", 0.3308, 0.1661, 0.5505], ["Ga", 0.5039, 0.5016, 0.5414], ["Ga", 0.6666, 0.8315, 0.5514], ["Ga", 0.4999, 0.0027, 0.55], ["Ga", 0.6714, 0.3312, 0.5456], ["Ga", 0.8343, 0.6644, 0.551], ["Ga", 0.831, 0.1658, 0.5495], ["N", 0.1679, 0.6693, 0.5376], ["N", 0.3319, 0.0011, 0.5375], ["N", 0.1676, 0.1676, 0.537], ["N", 0.336, 0.5027, 0.5365], ["N", 0.5023, 0.8363, 0.5376], ["N", 0.5002, 0.3313, 0.5367], ["N", 0.6713, 0.6682, 0.5365], ["N", 0.8314, 0.998, 0.5373], ["N", 0.6664, 0.1627, 0.5354], ["N", 0.8347, 0.5021, 0.5359], ["N", 0.9987, 0.8332, 0.5384], ["N", 0.9993, 0.3335, 0.5364], ["Ga", 0.1669, 0.6679, 0.4993], ["Ga", 0.3327, 0.9992, 0.4993], ["Ga", 0.1665, 0.166, 0.4988], ["Ga", 0.3315, 0.5008, 0.4977], ["Ga", 0.5008, 0.8344, 0.4993], ["Ga", 0.4992, 0.3306, 0.4976], ["Ga", 0.6704, 0.6701, 0.498], ["Ga", 0.8331, 0.9997, 0.4991], ["Ga", 0.6666, 0.1644, 0.4979], ["Ga", 0.8347, 0.5016, 0.4981], ["Ga", 0.0005, 0.8336, 0.4996], ["Ga", 0.9989, 0.3332, 0.4985], ["N", 0.0, 0.5, 0.486], ["N", 0.1667, 0.8333, 0.486], ["N", 0.0, 0.0, 0.486], ["N", 0.1667, 0.3333, 0.486], ["N", 0.3333, 0.6667, 0.486], ["N", 0.3333, 0.1667, 0.486], ["N", 0.5, 0.5, 0.486], ["N", 0.6667, 0.8333, 0.486], ["N", 0.5, 0.0, 0.486], ["N", 0.6667, 0.3333, 0.486], ["N", 0.8333, 0.6667, 0.486], ["N", 0.8333, 0.1667, 0.486], ["Ga", 0.0, 0.5, 0.4477], ["Ga", 0.1667, 0.8333, 0.4477], ["Ga", 0.0, 0.0, 0.4477], ["Ga", 0.1667, 0.3333, 0.4477], ["Ga", 0.3333, 0.6667, 0.4477], ["Ga", 0.3333, 0.1667, 0.4477], ["Ga", 0.5, 0.5, 0.4477], ["Ga", 0.6667, 0.8333, 0.4477], ["Ga", 0.5, 0.0, 0.4477], ["Ga", 0.6667, 0.3333, 0.4477], ["Ga", 0.8333, 0.6667, 0.4477], ["Ga", 0.8333, 0.1667, 0.4477], ["N", 0.1667, 0.6667, 0.4352], ["N", 0.3333, 1.0, 0.4352], ["N", 0.1667, 0.1667, 0.4352], ["N", 0.3333, 0.5, 0.4352], ["N", 0.5, 0.8333, 0.4352], ["N", 0.5, 0.3333, 0.4352], ["N", 0.6667, 0.6667, 0.4352], ["N", 0.8333, 1.0, 0.4352], ["N", 0.6667, 0.1667, 0.4352], ["N", 0.8333, 0.5, 0.4352], ["N", 0.0, 0.8333, 0.4352], ["N", 1.0, 0.3333, 0.4352], ["Ga", 0.1667, 0.6667, 0.3968], ["Ga", 0.3333, 1.0, 0.3968], ["Ga", 0.1667, 0.1667, 0.3968], ["Ga", 0.3333, 0.5, 0.3968], ["Ga", 0.5, 0.8333, 0.3968], ["Ga", 0.5, 0.3333, 0.3968], ["Ga", 0.6667, 0.6667, 0.3968], ["Ga", 0.8333, 1.0, 0.3968], ["Ga", 0.6667, 0.1667, 0.3968], ["Ga", 0.8333, 0.5, 0.3968], ["Ga", 0.0, 0.8333, 0.3968], ["Ga", 1.0, 0.3333, 0.3968], ["N", 0.0, 0.5, 0.3843], ["N", 0.1667, 0.8333, 0.3843], ["N", 0.0, 0.0, 0.3843], ["N", 0.1667, 0.3333, 0.3843], ["N", 0.3333, 0.6667, 0.3843], ["N", 0.3333, 0.1667, 0.3843], ["N", 0.5, 0.5, 0.3843], ["N", 0.6667, 0.8333, 0.3843], ["N", 0.5, 0.0, 0.3843], ["N", 0.6667, 0.3333, 0.3843], ["N", 0.8333, 0.6667, 0.3843], ["N", 0.8333, 0.1667, 0.3843], ["Ga", 0.0, 0.5, 0.346], ["Ga", 0.1667, 0.8333, 0.346], ["Ga", 0.0, 0.0, 0.346], ["Ga", 0.1667, 0.3333, 0.346], ["Ga", 0.3333, 0.6667, 0.346], ["Ga", 0.3333, 0.1667, 0.346], ["Ga", 0.5, 0.5, 0.346], ["Ga", 0.6667, 0.8333, 0.346], ["Ga", 0.5, 0.0, 0.346], ["Ga", 0.6667, 0.3333, 0.346], ["Ga", 0.8333, 0.6667, 0.346], ["Ga", 0.8333, 0.1667, 0.346], ["N", 0.1667, 0.6667, 0.3334], ["N", 0.3333, 1.0, 0.3334], ["N", 0.1667, 0.1667, 0.3334], ["N", 0.3333, 0.5, 0.3334], ["N", 0.5, 0.8333, 0.3334], ["N", 0.5, 0.3333, 0.3334], ["N", 0.6667, 0.6667, 0.3334], ["N", 0.8333, 1.0, 0.3334], ["N", 0.6667, 0.1667, 0.3334], ["N", 0.8333, 0.5, 0.3334], ["N", 0.0, 0.8333, 0.3334], ["N", 1.0, 0.3333, 0.3334], ["H", 0.3333, 1.0, 0.3135], ["H", 0.1667, 0.1667, 0.3135], ["H", 0.3333, 0.5, 0.3135], ["H", 0.5, 0.8333, 0.3135], ["H", 0.6667, 0.6667, 0.3135], ["H", 0.6667, 0.1667, 0.3135], ["H", 0.8333, 0.5, 0.3135], ["H", 0.0, 0.8333, 0.3135], ["H", 1.0, 0.3333, 0.3135], ["Ga", 0.9976, 0.4994, 0.9978], ["Ga", 0.1794, 0.8374, 0.9987], ["Ga", 0.9997, 0.9998, 0.0007], ["Ga", 0.159, 0.3302, 0.9985], ["Ga", 0.3278, 0.6609, 0.9989], ["Ga", 0.3279, 0.167, 0.9987], ["Ga", 0.5001, 0.4977, 0.9991], ["Ga", 0.664, 0.8251, 0.0008], ["Ga", 0.5052, 0.0061, 0.0069], ["Ga", 0.6652, 0.3359, 0.9994], ["Ga", 0.8482, 0.6772, 0.9992], ["Ga", 0.8204, 0.1588, 0.9991], ["N", 0.1656, 0.6636, 0.0121], ["N", 0.3376, 0.0064, 0.0135], ["N", 0.1632, 0.1683, 0.0126], ["N", 0.3318, 0.497, 0.0117], ["N", 0.4974, 0.8308, 0.0117], ["N", 0.4969, 0.3319, 0.0121], ["N", 0.6702, 0.6634, 0.0123], ["N", 0.8287, 0.9945, 0.0129], ["N", 0.6673, 0.1742, 0.0146], ["N", 0.8344, 0.5024, 0.0117], ["N", 0.0131, 0.8409, 0.0128], ["N", 0.991, 0.3288, 0.0115], ["Ga", 0.1658, 0.6658, 0.0501], ["Ga", 0.3316, 0.001, 0.0514], ["Ga", 0.1663, 0.1675, 0.0504], ["Ga", 0.3329, 0.4987, 0.05], ["Ga", 0.4992, 0.831, 0.0512], ["Ga", 0.4995, 0.3329, 0.0501], ["Ga", 0.6675, 0.6652, 0.0504], ["Ga", 0.8333, 0.9998, 0.0507], ["Ga", 0.669, 0.17, 0.052], ["Ga", 0.8341, 0.5005, 0.0499], ["Ga", 0.0018, 0.8343, 0.0505], ["Ga", 0.9989, 0.3332, 0.0497], ["N", 0.0, 0.5, 0.0634], ["N", 0.1667, 0.8333, 0.0634], ["N", 0.0, 0.0, 0.0634], ["N", 0.1667, 0.3333, 0.0634], ["N", 0.3333, 0.6667, 0.0634], ["N", 0.3333, 0.1667, 0.0634], ["N", 0.5, 0.5, 0.0634], ["N", 0.6667, 0.8333, 0.0634], ["N", 0.5, 0.0, 0.0634], ["N", 0.6667, 0.3333, 0.0634], ["N", 0.8333, 0.6667, 0.0634], ["N", 0.8333, 0.1667, 0.0634], ["Ga", 0.0, 0.5, 0.1017], ["Ga", 0.1667, 0.8333, 0.1017], ["Ga", 0.0, 0.0, 0.1017], ["Ga", 0.1667, 0.3333, 0.1017], ["Ga", 0.3333, 0.6667, 0.1017], ["Ga", 0.3333, 0.1667, 0.1017], ["Ga", 0.5, 0.5, 0.1017], ["Ga", 0.6667, 0.8333, 0.1017], ["Ga", 0.5, 0.0, 0.1017], ["Ga", 0.6667, 0.3333, 0.1017], ["Ga", 0.8333, 0.6667, 0.1017], ["Ga", 0.8333, 0.1667, 0.1017], ["N", 0.1667, 0.6667, 0.1142], ["N", 0.3333, 1.0, 0.1142], ["N", 0.1667, 0.1667, 0.1142], ["N", 0.3333, 0.5, 0.1142], ["N", 0.5, 0.8333, 0.1142], ["N", 0.5, 0.3333, 0.1142], ["N", 0.6667, 0.6667, 0.1142], ["N", 0.8333, 1.0, 0.1142], ["N", 0.6667, 0.1667, 0.1142], ["N", 0.8333, 0.5, 0.1142], ["N", 0.0, 0.8333, 0.1142], ["N", 1.0, 0.3333, 0.1142], ["Ga", 0.1667, 0.6667, 0.1526], ["Ga", 0.3333, 1.0, 0.1526], ["Ga", 0.1667, 0.1667, 0.1526], ["Ga", 0.3333, 0.5, 0.1526], ["Ga", 0.5, 0.8333, 0.1526], ["Ga", 0.5, 0.3333, 0.1526], ["Ga", 0.6667, 0.6667, 0.1526], ["Ga", 0.8333, 1.0, 0.1526], ["Ga", 0.6667, 0.1667, 0.1526], ["Ga", 0.8333, 0.5, 0.1526], ["Ga", 0.0, 0.8333, 0.1526], ["Ga", 1.0, 0.3333, 0.1526], ["N", 0.0, 0.5, 0.1651], ["N", 0.1667, 0.8333, 0.1651], ["N", 0.0, 0.0, 0.1651], ["N", 0.1667, 0.3333, 0.1651], ["N", 0.3333, 0.6667, 0.1651], ["N", 0.3333, 0.1667, 0.1651], ["N", 0.5, 0.5, 0.1651], ["N", 0.6667, 0.8333, 0.1651], ["N", 0.5, 0.0, 0.1651], ["N", 0.6667, 0.3333, 0.1651], ["N", 0.8333, 0.6667, 0.1651], ["N", 0.8333, 0.1667, 0.1651], ["Ga", 0.0, 0.5, 0.2034], ["Ga", 0.1667, 0.8333, 0.2034], ["Ga", 0.0, 0.0, 0.2034], ["Ga", 0.1667, 0.3333, 0.2034], ["Ga", 0.3333, 0.6667, 0.2034], ["Ga", 0.3333, 0.1667, 0.2034], ["Ga", 0.5, 0.5, 0.2034], ["Ga", 0.6667, 0.8333, 0.2034], ["Ga", 0.5, 0.0, 0.2034], ["Ga", 0.6667, 0.3333, 0.2034], ["Ga", 0.8333, 0.6667, 0.2034], ["Ga", 0.8333, 0.1667, 0.2034], ["N", 0.1667, 0.6667, 0.216], ["N", 0.3333, 1.0, 0.216], ["N", 0.1667, 0.1667, 0.216], ["N", 0.3333, 0.5, 0.216], ["N", 0.5, 0.8333, 0.216], ["N", 0.5, 0.3333, 0.216], ["N", 0.6667, 0.6667, 0.216], ["N", 0.8333, 1.0, 0.216], ["N", 0.6667, 0.1667, 0.216], ["N", 0.8333, 0.5, 0.216], ["N", 0.0, 0.8333, 0.216], ["N", 1.0, 0.3333, 0.216], ["H", 0.3333, 1.0, 0.2359], ["H", 0.1667, 0.1667, 0.2359], ["H", 0.3333, 0.5, 0.2359], ["H", 0.5, 0.8333, 0.2359], ["H", 0.6667, 0.6667, 0.2359], ["H", 0.6667, 0.1667, 0.2359], ["H", 0.8333, 0.5, 0.2359], ["H", 0.0, 0.8333, 0.2359], ["H", 1.0, 0.3333, 0.2359], ["O", 0.2731, 0.7768, 0.8153], ["Sn", 0.0061, 0.1965, 0.6017], ["Ca", 0.1669, 0.6664, 0.6081], ["O", 0.339, 0.665, 0.5858], ["Ca", 0.155, 0.0017, 0.6126], ["Ca", 0.1364, 0.1533, 0.9375], ["O", 0.8352, 0.1669, 0.5854], ["N", 0.9542, 0.8734, 0.6433], ["O", 0.6732, 0.0428, 0.7116], ["Ca", 0.0149, 0.662, 0.8256], ["Sn", 0.5263, 0.1107, 0.8831], ["O", 0.1005, 0.8284, 0.7636], ["O", 0.5169, 0.4978, 0.9627], ["O", 0.6126, 0.3988, 0.6201], ["O", 0.7947, 0.4677, 0.9068], ["O", 0.6461, 0.2595, 0.7515], ["O", 0.9191, 0.617, 0.8659], ["Sn", 0.8123, 0.4708, 0.6042], ["O", 0.3375, 0.6465, 0.9625], ["Ca", 0.5774, 0.692, 0.7699], ["Ca", 0.47, 0.258, 0.9379], ["O", 0.5178, 0.3103, 0.7934], ["Sn", 0.4336, 0.2673, 0.8327], ["Ca", 0.5892, 0.0456, 0.669], ["O", 0.6608, 0.333, 0.9635], ["O", 0.8102, 0.6339, 0.5872], ["N", 0.0615, 0.6666, 0.6807], ["Sn", 0.1538, 0.4905, 0.9413], ["Sn", 0.3506, 0.7215, 0.8895], ["O", 0.6807, 0.2703, 0.6833], ["Sn", 0.4779, 0.6144, 0.6808], ["O", 0.8455, 0.4685, 0.716], ["O", 0.9914, 0.3753, 0.863], ["N", 0.4362, 0.9039, 0.8684], ["Ca", 0.6927, 0.5607, 0.7166], ["N", 0.8744, 0.4427, 0.8038], ["Sn", 0.4275, 0.1659, 0.7629], ["O", 0.8659, 0.0307, 0.9137], ["O", 0.6537, 0.7921, 0.9634], ["O", 0.2518, 0.8572, 0.9658], ["Ca", 0.7489, 0.74, 0.6178], ["O", 0.0085, 0.027, 0.5862], ["Sn", 0.4546, 0.9605, 0.828], ["Sn", 0.7263, 0.4297, 0.7823], ["Ca", 0.0827, 0.7869, 0.9379], ["O", 0.8976, 0.0747, 0.8568], ["O", 0.592, 0.713, 0.8107], ["Ca", 0.8011, 0.8938, 0.8279], ["O", 0.1411, 0.2222, 0.8899], ["O", 0.6843, 0.3094, 0.5811], ["N", 0.4664, 0.6606, 0.6414], ["O", 0.8111, 0.8932, 0.7652], ["O", 0.3086, 0.4743, 0.9225], ["O", 0.1587, 0.6143, 0.7603], ["O", 0.9761, 0.0019, 0.9647], ["Sn", 0.8788, 0.4545, 0.6755], ["Sn", 0.5133, 0.1909, 0.6038], ["O", 0.8965, 0.708, 0.9647], ["Ca", 0.7972, 0.2332, 0.8345], ["O", 0.9905, 0.0781, 0.6909], ["O", 0.5031, 0.0214, 0.5861], ["O", 0.5977, 0.553, 0.9114], ["O", 0.46, 0.4317, 0.687], ["Ca", 0.1095, 0.2403, 0.8327], ["Ca", 0.3717, 0.4046, 0.8879], ["O", 0.7296, 0.9839, 0.6438], ["N", 0.5121, 0.7895, 0.9159], ["O", 0.1647, 0.8416, 0.5882], ["Ca", 0.8426, 0.9527, 0.7219], ["Sn", 0.5036, 0.5823, 0.8389], ["N", 0.227, 0.1131, 0.8404], ["Sn", 0.9778, 0.5035, 0.8898], ["O", 0.7019, 0.7334, 0.8632], ["Ca", 0.0328, 0.6631, 0.732], ["O", 0.9858, 0.5045, 0.5847], ["Ca", 0.5482, 0.8777, 0.611], ["N", 0.7414, 0.5973, 0.7614], ["Ca", 0.019, 0.3898, 0.7783], ["Ca", 0.1289, 0.3114, 0.6852], ["O", 0.9029, 0.7766, 0.712], ["Ca", 0.4585, 0.911, 0.9478], ["Sn", 0.9429, 0.7623, 0.6752], ["O", 0.9448, 0.2013, 0.8034], ["O", 0.7701, 0.5673, 0.6698], ["Sn", 0.7218, 0.5707, 0.8789], ["N", 0.7229, 0.0892, 0.9666], ["O", 0.6537, 0.7948, 0.5862], ["O", 0.6449, 0.9965, 0.8177], ["O", 0.3477, 0.4002, 0.8226], ["N", 0.0825, 0.21, 0.6376], ["O", 0.9194, 0.477, 0.6357], ["N", 0.5973, 0.7389, 0.7104], ["Ca", 0.7316, 0.5402, 0.9449], ["O", 0.893, 0.2276, 0.7457], ["O", 0.4636, 0.1132, 0.6392], ["Sn", 0.2809, 0.8031, 0.7762], ["O", 0.3462, 0.1842, 0.5871], ["Sn", 0.5079, 0.8554, 0.7231], ["O", 0.2998, 0.1596, 0.9638], ["O", 0.9253, 0.7947, 0.8128], ["O", 0.9823, 0.3483, 0.9159], ["O", 0.7355, 0.1598, 0.8847], ["Sn", 0.8012, 0.9797, 0.9501], ["Sn", 0.9063, 0.7832, 0.7753], ["N", 0.4703, 0.8318, 0.7603], ["O", 0.3692, 0.5877, 0.8651], ["Sn", 0.2554, 0.7065, 0.6738], ["O", 0.0072, 0.5087, 0.9614], ["N", 0.5423, 0.1653, 0.843], ["O", 0.1308, 0.3249, 0.9629], ["N", 0.5583, 0.4463, 0.8552], ["O", 0.1729, 0.3498, 0.5839], ["O", 0.5328, 0.1026, 0.9222], ["O", 0.3903, 0.8735, 0.6943], ["O", 0.3934, 0.1995, 0.8933], ["Sn", 0.7744, 0.2571, 0.7211], ["Ca", 0.3581, 0.505, 0.6069], ["Sn", 0.9217, 0.0356, 0.655], ["Sn", 0.1943, 0.0711, 0.8785], ["Ca", 0.5498, 0.3359, 0.6621], ["Ca", 0.6841, 0.9129, 0.8836], ["O", 0.2746, 0.5533, 0.6898], ["O", 0.1165, 0.9578, 0.9093], ["Sn", 0.945, 0.2012, 0.8876], ["Sn", 0.4912, 0.6279, 0.9386], ["Ca", 0.757, 0.0679, 0.7788], ["O", 0.9415, 0.3253, 0.6881], ["Ca", 0.7628, 0.2572, 0.9349], ["N", 0.3693, 0.7364, 0.6404], ["N", 0.1603, 0.6383, 0.9096], ["O", 0.4003, 0.0112, 0.7884]]}, "definitions": "The barrier for holes is the channel's valence edge less the insulator's, and that for electrons is the insulator's conduction edge less the channel's. By our own rule, the glass's valence edge passes over one filled level for every 20 anions, which in oxides usually puts it 0.2 to 0.7 eV under the highest, and with nitrogen can put it further. Its conduction edge passes over up to as many empty levels that are spread over fewer than ten atoms.", "notes_on_the_results": {"known_limit": "Against 12 measured cases on GaN and SiC, ten of this method's conduction edges were within about 0.8 eV, as often high as low. MgO's was about 3 eV too low, and that of an oxide of Al and Ti 1.5 eV too high. So a change in the barrier for electrons between insulators was no better than predicting none. "}, "run_times": ["r²SCAN and HSE06 on the channel's crystal (4 atoms): 11 s on 16 vCPUs (Intel Xeon).", "melt, quench and vibrations of the glass with PET-MAD, 6 runs (113 atoms): 932 to 2,906 s each on 4 vCPUs (AMD EPYC, Intel Xeon).", "r²SCAN relaxation of the glass in the DFT code, 5 runs (113 atoms): 173 to 2,015 s each on 16 vCPUs (Intel Xeon).", "levels of the glass in the DFT code, once with HSE06 and twice with dielectric-dependent PBE0, 4 runs (113 atoms): 506 to 1,066 s each on 16 vCPUs (Intel Xeon).", "r²SCAN relaxation of the glass in the DFT code, with no result: 628 s on 16 vCPUs (Intel Xeon).", "melt and quench of the insulator on the channel with PET-MAD, 10 runs (299 atoms): 781 to 2,345 s each on 16 vCPUs (AMD EPYC, Intel Xeon).", "r²SCAN relaxation of the stack in the DFT code, 10 runs (389 atoms): 481 to 2,051 s each on 16 vCPUs (Intel Xeon)."]}